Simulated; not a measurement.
{"formula": "LaB3O6", "space_group": "C2/c", "property": "point defect", "of": {"defect": "Mg on La's site"}, "method": {"name": "DD-RSH-CAM supercell at one k-point, with the atoms held where r²SCAN left them after a search in PBEsol, and corrected for its size", "program": "VASP 6.6.1, with our DFT code for the band gap and the permittivities, and pydefect 0.10.1 for the correction", "known_error": "Four deep acceptors' levels were 0.4 to 1.2 eV deeper than measured."}, "notes": ["Charges from +1 to −1 were calculated, in a supercell of 80 atoms whose images lie 9.9 Å apart. There, at one mean-value k-point, away from Γ, VASP relaxed nine defect structures with PBEsol, and then, with r²SCAN, the best at each charge that the defect held. A relaxation stops, often at its first step in the second functional, once it is predicted to gain under 4 meV more in the first or 8 meV in the second, and that gain is counted. One that runs out of steps may have up to 50 meV left. The size correction (after Kumagai and Oba) uses a static permittivity of 8.1 to 9.5 by axis.", "VASP then ran DD-RSH-CAM on four of the defect's structures and on the perfect cell, with the atoms held. Those are the states that were stable in r²SCAN or might become so, and the hybrid hasn't tested any other charge. The valence-band top is the perfect cell's highest level, moved by r²SCAN's step from its k-point to the true top, and the gap of 9.6 eV is DD-RSH-CAM's by our DFT code. DD-RSH-CAM's share of exact exchange falls from 100% at short range to 32% at long range, which is the inverse of the crystal's electronic permittivity, and is half way between at 0.3 Å.", "This Mg has no valence electron left to give once the defect's charge is −1, so at +1 the further holes are on the host's atoms. Only the nearest neighbours are listed, so longer bonds may be left out.", "The remaining notes are on the crystal's structure and ground state.", "The gap in r²SCAN is typically 20 to 30% too narrow, by our tests."], "caution": "Some of these results are doubtful; see the notes after them.", "values": {"host_band_gap_eV": 9.63, "stable_charges": [1, 0, -1], "further_charges_may_be_stable": true, "transition_levels": [{"charges": "+1/0", "above_valence_band_eV": 1.17, "below_conduction_band_eV": 8.46}, {"charges": "0/-1", "above_valence_band_eV": 2.53, "below_conduction_band_eV": 7.1}]}, "structure": {"cell": {"a": 9.943, "b": 8.177, "c": 6.515, "beta": 127.09}, "sites": [["La", "4e", 0, 0.1994, 0.25], ["B", "4e", 0, 0.7784, 0.25], ["B", "8f", 0.2264, 0.4304, 0.08], ["O", "8f", 0.1029, 0.3123, 0.9893], ["O", "8f", 0.1062, 0.1142, 0.7163], ["O", "8f", 0.2012, 0.4162, 0.4957]], "relaxed_in": "r²SCAN", "starting_structure": "a measured one from the Crystallography Open Database"}, "ground_state": {"method": "r²SCAN", "program": "our DFT code", "energy_above_hull_meV_per_atom": 7, "magnetic_order": "none"}, "notes_on_the_results": {"notes": ["As the Fermi level rises through the gap, the defect's charge goes from +1 to 0, then −1. (+1/0) lies 1.17 eV above the valence-band top and 8.46 eV below the conduction-band bottom. (0/−1) lies 2.53 eV above the valence-band top and 7.10 eV below the conduction-band bottom.", "Counting from the valence-band top, the study from r²SCAN's energies, in HSE06's gap of 7.4 eV, has (0/−1) at 1.69 eV. That puts (0/−1) 5.70 eV below HSE06's conduction-band bottom. That study's energy at a charge of 0 isn't plain r²SCAN's, whose self-interaction tends to spread a carrier. The trapped hole's energy is taken from its orbital, as calculated in the same structure without that carrier.", "At a charge of −1, it has 5 O at 2.00 to 2.55 Å, where La had 10 O at 2.42 to 2.83 Å (of which 5 O are now 2.84 to 3.58 Å away), and lies 0.7 Å off the site. At a charge of 0, with one unpaired electron and 83% of the atoms' spin on one O, it has 5 O at 1.95 to 2.39 Å, where La had 10 O at 2.42 to 2.83 Å (of which 5 O are now 2.97 to 3.47 Å away), and lies 0.7 Å off the site. At a charge of +1, it has 4 O at 1.96 to 2.23 Å, where La had 10 O at 2.42 to 2.83 Å (of which 6 O are now 2.88 to 3.38 Å away), and lies 0.7 Å off the site, and 2 O atoms have moved 0.8 Å off their sites, and two O have formed a bond of 1.52 Å.", "At a charge of 0, DD-RSH-CAM leaves a force of 1.7 eV/Å, net of any in the perfect cell, on an atom, so that state might gain up to some tenths of an eV by relaxing. With self-interaction taken out, the study in r²SCAN traps a hole 1.69 eV from the valence-band top, at a charge of 0. Methods can differ by half an eV or more on such a carrier, even on one structure.", "Much of the conduction-band bottom lies on La, whose 4f levels r²SCAN misplaces, so the defect's levels are less sure than usual.", "No starting structure put a second hole into the first one's distortion, so a state with two may lie lower than any here, which would deepen its level or add one.", "In the study in r²SCAN, the last hole at a charge of +1 is bound hardly more deeply, if at all, than one that traps itself in the perfect crystal, which gains 0.64 eV with its self-interaction avoided. So it may belong or pass to the host, and that charge may not be stable. In our tests on nine oxides of Zn, Cd or main-group metals, DD-RSH-CAM's gap was always wider than the measured one, by 0.7 eV on average. So this gap may be too wide, and levels may lie nearer one edge or both than is given.", "Another form of this crystal is 5 meV per atom lower, so this one may be unstable to a distortion that this supercell can't hold."]}, "run_times": {"this_property": ["Our DFT code, r²SCAN DFPT permittivity and Born charges with their ground state (20 atoms, 48 k-points, further k-points of its own for the field's response): 9 s on 16 vCPUs (AMD EPYC).", "Our DFT code, RPA@r²SCAN dielectric matrix at one q-point with its ground state (20 atoms, 3 k-points, 881 empty bands, 150 eV screening cutoff): 17 s on 16 vCPUs (AMD EPYC).", "Our DFT code, DD-RSH-CAM single point (20 atoms, 3×3×3 k-mesh): 39 s on 16 vCPUs (AMD EPYC).", "Our DFT code, DD-RSH-CAM's screened stand-in single point with band energies (20 atoms, 3×3×3 k-mesh, bands at 2 k-points): 55 s on 16 vCPUs (AMD EPYC).", "Our DFT code, r²SCAN single point (20 atoms, 48 k-points): 12 s on 4 vCPUs (AMD EPYC).", "Our DFT code, HSE06 single point with band energies (20 atoms, 3×3×3 k-mesh, bands at 2 k-points): 50 s on 16 vCPUs (AMD EPYC).", "Our DFT code, r²SCAN single point with band energies (20 atoms, 100 k-points, bands at 4 k-points): 13 s on 4 vCPUs (AMD EPYC).", "Our DFT code, r²SCAN DFPT Γ-point phonons, permittivity and Born charges with their ground state (20 atoms, 48 k-points, further k-points of its own for the field's response): 25 s on 16 vCPUs (AMD EPYC).", "pydefect, finite-size charge corrections, 18 runs: 2 to 4 s each on 4 vCPUs (AMD EPYC), summing to 51 s.", "Its runs, timed or not, include those on the perfect crystal, and the semilocal search for the defect's structures."]}}